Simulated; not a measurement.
{"material": "amorphous SiO₂/largely crystalline HfO₂ with an oxide layer of 75% Lu and 25% W", "family": "dipole layers between amorphous silica and largely crystalline hafnia", "design": {"dopant": "W", "codopant": "Lu", "share": 75}, "added_cations_1e14_per_cm2": {"Lu": 5.44, "W": 1.81}, "method": "Learned potentials made this structure. NEP89 quenched the two films, and PET-MAD relaxed them, and then, with every mass set to 25 u, melted the middle of the stack at 5000 K, held it at 3200 K for 4.5 ps, cooled it to 1400 K in 9 ps and then to 100 K, and relaxed it. r²SCAN at 500 eV (PAW, Γ point, dipole correction) then relaxed it for up to 12 steps, towards 0.12 eV/Å. Atoms tagged 0 stayed where the potentials put them, and those tagged 2 moved as one body. The undoped stacks' and crystalline oxides' values were calculated beforehand in the DFT code, with the same PAW files. A threshold shift is the vacuum step of a blank, which is the same stack with a layer of HfO₂, less this stack's.", "check_against_measurements": "This method missed its check: for six elements, differences between mean shifts were 0.32 V off, where 0.25 was allowed and predicting no change gives 0.44. That supports a large change's direction, and not its size. The other quantities are unchecked. No measured shift was compared for Lu. No measured shift was compared for W.", "limits": "There is no silicon channel, gate metal or fixed charge, and the layer was put at the interface by hand. The potentials have no explicit long-range electrostatics. PET-MAD's energies favour large dipoles more than r²SCAN's do, so it probably exaggerates differences between layers. The slab's free faces can set its gap. The melt's height is fixed by an assumed volume for each oxide, which the added thickness mostly repeats.", "note": "This is one small glass. Its step scatters from glass to glass by 0.6 to 1.2 V, depending on the layer, so only the mean of many is a prediction. A state's shares are as the DFT code divides it among the atoms, and another division would give other shares.", "zero_of_the_shifts": "The blank only adds HfO₂ to HfO₂, which should shift nothing, yet its vacuum step lies 0.26 ± 0.05 V from that of the stack with no layer, for an unknown cause. So the zero of these shifts is unsure by about that much, and those from the blank were mostly more negative than the measured ones. This layer's mean shift is negative from the blank and positive from the stack with no layer, so the calculation doesn't show which way it moves a threshold.", "threshold_shift_of_all_cells_V": {"mean": -0.104, "standard_error": 0.07, "cells": 127, "mean_from_the_stack_with_no_layer": 0.164}, "r2SCAN": {"vacuum_step_hafnia_less_silica_eV": -1.504, "slab_gap_eV": 3.092, "highest_filled_state_shares": {"Si": 0.03, "O": 0.88, "Hf": 0.0, "W": 0.0, "Lu": 0.09}, "lowest_empty_state_shares": {"Si": 0.01, "O": 0.37, "Hf": 0.03, "W": 0.57, "Lu": 0.02}, "threshold_shift_V": -0.579, "largest_force_left_eV_per_angstrom": 0.603, "dopants": {"Lu": {"effective_coordination_number": 5.54, "oxygen_bond_angstrom": 2.201, "share_of_its_oxygens_on_Si": 0.19, "share_of_its_oxygens_on_Hf": 0.72}, "W": {"effective_coordination_number": 4.79, "oxygen_bond_angstrom": 1.867, "share_of_its_oxygens_on_Si": 0.09, "share_of_its_oxygens_on_Hf": 0.55}}, "Si_O_Si_bridges": 44, "oxygens_on_one_Si": 8, "O_O_bonds": 0}, "structure_from_the_learned_potentials": {"cell_angstrom": [10.5, 10.5, 29.0], "elements": "Si Si Si O O Si O Si O O O O O Si O Si O Si O O O Si O O Si O O O O O Si Si Si O Si Si O Si O O O O Si O Si O O O O O Si Si O O O Si Si O O O Si O O Si O O O O O O O O Hf O O O Hf O O O O O O O O O O O Hf Hf O O O O Hf O Hf Hf Hf Hf Hf O O O O Hf O Hf O Hf Hf O O O O Hf O O Hf O Hf Hf Hf O O Hf Hf O Hf Hf O O O O Hf O O O O O O O O O W O Lu O Lu Lu O O Lu O O O W O O O O O O O Lu Lu O", "tags": "10000010011110101010001000001111110011000001101000111111111011110110100012221221221222211111122111212121121212221121112221122111221221211122122111111111111111111111111", "positions_angstrom": [[4.137, 7.916, 11.324], [4.351, 6.326, 8.646], [2.448, 8.462, 7.797], [2.838, 4.144, 5.957], [7.627, 9.33, 5.099], [5.653, 1.527, 7.546], [5.098, 0.796, 8.88], [7.677, 0.293, 5.794], [6.146, 0.677, 6.227], [1.156, 1.735, 12.076], [8.923, 5.381, 12.062], [4.077, 6.652, 10.24], [5.458, 8.044, 12.322], [7.079, 5.138, 5.899], [7.895, 8.904, 11.877], [1.261, 4.443, 6.207], [1.757, 3.448, 10.176], [0.442, 7.311, 6.148], [6.35, 1.616, 11.585], [1.574, 8.473, 6.414], [0.241, 3.421, 5.406], [9.214, 2.897, 5.722], [7.469, 3.685, 10.688], [8.537, 1.519, 5.063], [8.112, 7.9, 5.729], [5.745, 7.101, 8.488], [7.882, 7.853, 7.35], [10.353, 6.924, 7.598], [9.735, 4.227, 9.782], [8.935, 1.934, 12.178], [0.321, 7.306, 9.163], [9.48, 8.769, 11.542], [8.509, 4.934, 10.593], [1.052, 6.02, 9.822], [7.291, 6.694, 8.339], [4.309, 4.074, 6.635], [4.226, 9.356, 10.546], [0.081, 9.179, 14.227], [3.362, 9.729, 8.145], [4.557, 2.524, 6.948], [8.149, 4.062, 5.338], [8.451, 0.153, 7.211], [8.473, 1.536, 8.08], [9.741, 7.889, 10.216], [3.839, 10.473, 9.469], [7.405, 5.312, 7.491], [1.416, 8.47, 9.038], [3.285, 7.091, 7.711], [7.002, 2.208, 8.15], [9.685, 7.836, 5.295], [6.841, 8.447, 13.053], [7.803, 2.127, 10.982], [7.883, 6.21, 9.764], [9.473, 4.553, 16.454], [5.354, 10.047, 18.092], [10.241, 0.956, 12.303], [5.076, 2.135, 12.509], [8.603, 1.384, 9.719], [10.143, 10.224, 11.261], [4.376, 4.826, 8.07], [2.323, 2.174, 11.001], [3.967, 3.347, 15.408], [3.736, 2.577, 11.688], [0.778, 4.476, 9.413], [0.984, 4.418, 7.826], [2.661, 0.946, 10.006], [4.592, 0.931, 13.492], [9.368, 2.627, 7.32], [9.553, 8.829, 15.46], [7.318, 6.586, 5.165], [1.026, 5.926, 5.569], [5.529, 4.662, 5.71], [1.297, 10.0, 19.849], [3.883, 6.361, 22.115], [6.37, 1.114, 23.874], [3.883, 9.86, 22.116], [1.383, 2.772, 19.816], [6.412, 6.361, 21.917], [1.165, 6.357, 21.938], [5.322, 4.938, 19.992], [6.369, 4.612, 23.871], [3.571, 1.107, 23.935], [5.265, 0.947, 20.262], [8.81, 8.108, 23.937], [1.125, 4.607, 23.894], [6.37, 8.117, 23.867], [9.139, 2.854, 22.122], [2.59, 1.12, 20.31], [6.63, 9.817, 19.674], [3.874, 0.899, 18.663], [0.46, 8.023, 20.12], [8.002, 8.247, 20.028], [10.441, 9.969, 18.371], [6.412, 9.868, 21.913], [2.422, 6.358, 23.518], [0.301, 6.117, 18.004], [6.898, 6.452, 19.899], [2.386, 2.547, 16.305], [10.257, 1.106, 22.417], [8.125, 10.174, 15.807], [7.663, 9.859, 23.502], [7.854, 4.634, 20.127], [1.166, 9.859, 21.936], [9.273, 1.212, 16.394], [5.075, 5.257, 16.748], [2.421, 2.856, 23.517], [2.22, 4.208, 17.418], [10.254, 4.605, 22.42], [1.966, 1.712, 18.081], [7.663, 6.358, 23.504], [2.422, 9.858, 23.518], [9.139, 9.856, 22.12], [10.306, 2.908, 18.507], [4.398, 8.753, 15.685], [6.414, 2.857, 21.914], [9.326, 1.15, 18.485], [3.652, 0.934, 16.429], [2.585, 4.409, 20.006], [7.662, 2.855, 23.503], [3.57, 8.108, 23.934], [5.001, 4.61, 22.398], [3.99, 4.743, 18.454], [1.448, 6.176, 19.813], [1.167, 2.852, 21.935], [3.885, 2.859, 22.118], [9.152, 4.625, 18.58], [5.024, 0.14, 15.215], [0.003, 1.128, 20.3], [5.0, 8.112, 22.396], [5.002, 1.11, 22.397], [5.413, 7.985, 19.872], [1.126, 8.109, 23.894], [8.809, 4.605, 23.935], [2.301, 6.377, 16.007], [10.255, 8.108, 22.42], [2.82, 9.519, 18.683], [7.792, 0.996, 19.719], [8.024, 6.363, 18.208], [1.126, 1.11, 23.894], [8.812, 1.104, 23.936], [7.801, 3.067, 18.012], [9.14, 6.358, 22.125], [3.569, 4.61, 23.932], [7.9, 9.619, 17.688], [0.856, 5.302, 16.155], [6.666, 1.206, 15.774], [4.192, 8.243, 17.825], [0.035, 4.708, 20.248], [8.691, 5.786, 14.021], [9.366, 8.089, 18.367], [2.91, 7.784, 12.315], [4.487, 5.928, 14.124], [3.045, 7.688, 14.372], [1.586, 9.117, 14.668], [1.111, 3.718, 15.214], [6.754, 9.647, 14.225], [5.213, 4.593, 14.942], [5.516, 3.43, 13.404], [3.11, 6.616, 18.761], [4.624, 2.806, 18.427], [7.352, 7.226, 13.928], [10.164, 8.226, 12.935], [0.099, 6.255, 14.853], [10.135, 0.249, 13.796], [8.046, 2.916, 16.004], [6.486, 2.867, 19.729], [7.089, 4.575, 15.008]]}, "structure_after_r2SCAN": {"cell_angstrom": [10.5, 10.5, 29.0], "elements": "Si Si Si O O Si O Si O O O O O Si O Si O Si O O O Si O O Si O O O O O Si Si Si O Si Si O Si O O O O Si O Si O O O O O Si Si O O O Si Si O O O Si O O Si O O O O O O O O Hf O O O Hf O O O O O O O O O O O Hf Hf O O O O Hf O Hf Hf Hf Hf Hf O O O O Hf O Hf O Hf Hf O O O O Hf O O Hf O Hf Hf Hf O O Hf Hf O Hf Hf O O O O Hf O O O O O O O O O W O Lu O Lu Lu O O Lu O O O W O O O O O O O Lu Lu O", "tags": "10000010011110101010001000001111110011000001101000111111111011110110100012221221221222211111122111212121121212221121112221122111221221211122122111111111111111111111111", "positions_angstrom": [[4.104, 7.921, 11.202], [4.351, 6.326, 8.646], [2.448, 8.462, 7.797], [2.838, 4.144, 5.957], [7.627, 9.33, 5.099], [5.653, 1.527, 7.546], [5.098, 0.82, 8.879], [7.677, 0.293, 5.794], [6.146, 0.677, 6.227], [1.122, 1.562, 12.071], [9.098, 5.369, 12.037], [4.073, 6.596, 10.224], [5.363, 8.001, 12.266], [7.079, 5.138, 5.899], [7.84, 8.699, 11.611], [1.261, 4.443, 6.207], [1.667, 3.356, 10.205], [0.442, 7.311, 6.148], [6.334, 1.621, 11.5], [1.574, 8.473, 6.414], [0.241, 3.421, 5.406], [9.214, 2.897, 5.722], [7.52, 3.688, 10.788], [8.537, 1.519, 5.063], [8.112, 7.9, 5.729], [5.745, 7.101, 8.488], [7.882, 7.853, 7.35], [10.353, 6.924, 7.598], [9.707, 4.24, 9.711], [8.917, 1.802, 12.21], [0.382, 7.24, 9.122], [9.425, 8.64, 11.343], [8.539, 4.942, 10.608], [1.098, 5.972, 9.824], [7.291, 6.694, 8.339], [4.309, 4.074, 6.635], [4.356, 9.339, 10.446], [0.176, 8.859, 13.994], [3.362, 9.729, 8.145], [4.557, 2.524, 6.948], [8.149, 4.062, 5.338], [8.451, 0.153, 7.211], [8.473, 1.536, 8.08], [9.694, 7.794, 10.031], [3.862, 10.475, 9.448], [7.405, 5.312, 7.491], [1.451, 8.431, 9.058], [3.285, 7.091, 7.711], [7.002, 2.208, 8.15], [9.685, 7.836, 5.295], [6.846, 8.259, 12.837], [7.807, 2.116, 10.98], [7.816, 6.169, 9.789], [9.858, 4.571, 15.688], [5.779, 9.906, 17.366], [10.204, 0.788, 12.209], [5.083, 2.11, 12.468], [8.624, 1.403, 9.721], [10.088, 10.106, 11.122], [4.376, 4.826, 8.07], [2.297, 2.116, 11.031], [4.424, 3.686, 15.724], [3.684, 2.576, 11.738], [0.77, 4.439, 9.41], [0.984, 4.418, 7.826], [2.682, 0.901, 10.042], [4.675, 0.8, 13.326], [9.368, 2.627, 7.32], [9.654, 8.361, 15.196], [7.318, 6.586, 5.165], [1.026, 5.926, 5.569], [5.529, 4.662, 5.71], [1.717, 9.907, 19.202], [4.316, 6.25, 21.466], [6.803, 1.004, 23.225], [4.316, 9.749, 21.468], [1.779, 2.727, 19.147], [6.846, 6.25, 21.268], [1.599, 6.246, 21.29], [5.728, 4.859, 19.303], [6.802, 4.501, 23.223], [4.004, 0.996, 23.286], [5.701, 0.776, 19.619], [9.243, 7.998, 23.289], [1.558, 4.496, 23.246], [6.803, 8.006, 23.218], [9.573, 2.743, 21.474], [2.991, 1.042, 19.715], [7.077, 9.735, 19.009], [4.273, 0.73, 18.13], [0.83, 7.924, 19.494], [8.393, 8.142, 19.353], [10.885, 9.843, 17.707], [6.845, 9.757, 21.264], [2.855, 6.247, 22.869], [0.62, 6.031, 17.392], [7.269, 6.353, 19.235], [2.767, 2.458, 15.918], [10.69, 0.995, 21.769], [8.512, 10.197, 15.259], [8.096, 9.748, 22.853], [8.267, 4.571, 19.517], [1.6, 9.748, 21.288], [9.662, 1.227, 15.816], [5.491, 5.829, 16.416], [2.855, 2.746, 22.869], [2.32, 3.984, 17.171], [10.688, 4.495, 21.771], [2.201, 1.427, 17.503], [8.096, 6.248, 22.856], [2.855, 9.747, 22.87], [9.572, 9.746, 21.472], [10.59, 2.814, 17.876], [4.548, 8.631, 15.202], [6.848, 2.746, 21.266], [9.747, 1.0, 17.891], [4.115, 1.0, 16.015], [3.014, 4.341, 19.51], [8.096, 2.744, 22.855], [4.003, 7.997, 23.285], [5.434, 4.5, 21.75], [4.306, 4.65, 17.84], [1.809, 6.06, 19.224], [1.6, 2.741, 21.287], [4.318, 2.748, 21.47], [9.484, 4.533, 17.964], [5.364, -0.059, 14.938], [0.412, 1.029, 19.658], [5.433, 8.001, 21.747], [5.436, 0.999, 21.749], [5.82, 7.926, 19.289], [1.559, 7.998, 23.246], [9.242, 4.494, 23.287], [2.807, 6.151, 15.8], [10.689, 7.997, 21.771], [3.285, 9.359, 18.15], [8.187, 0.967, 19.099], [8.394, 6.269, 17.531], [1.56, 0.999, 23.246], [9.246, 0.994, 23.288], [8.053, 3.145, 17.31], [9.573, 6.247, 21.477], [4.002, 4.499, 23.284], [8.36, 9.702, 17.171], [1.277, 5.192, 15.644], [7.055, 1.117, 15.284], [4.649, 7.977, 17.287], [0.429, 4.564, 19.608], [9.085, 6.053, 13.958], [9.77, 7.995, 17.68], [2.777, 7.891, 12.058], [4.603, 5.847, 13.693], [3.103, 7.536, 14.067], [1.659, 9.016, 14.438], [1.683, 3.652, 14.692], [6.998, 9.506, 13.92], [5.527, 4.82, 14.755], [5.55, 3.337, 13.436], [3.47, 6.517, 18.299], [4.869, 2.705, 18.04], [7.288, 7.003, 13.679], [10.139, 8.002, 12.69], [0.818, 6.266, 14.28], [10.017, -0.094, 13.636], [8.352, 2.864, 15.327], [6.841, 2.788, 19.073], [7.362, 4.67, 14.673]]}, "run_times": ["melt and quench of 2 cells with the learned potential PET-MAD, 64 runs (167 atoms): 3,317 to 6,830 s each on 4 vCPUs (AMD EPYC).", "r²SCAN relaxation, 128 runs (167 atoms): 148 to 882 s each on 16 vCPUs (AMD EPYC, Intel Xeon).", "HSE06 single point, 4 runs (167 atoms): 535 to 853 s each on 16 vCPUs (AMD EPYC, Intel Xeon)."]}